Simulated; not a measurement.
{"formula": "ZnS2O7", "space_group": "P-1", "property": "refractive index and optical absorption", "method": {"name": "r²SCAN by independent particles, moved to HSE06's gap, without excitons, local fields, phonons or spin–orbit coupling", "program": "dft", "known_error": "In our tests on 54 crystals with direct gaps over 1.2 eV, it missed the refractive index measured below the gap by 3% on average, while Abbe numbers were about a quarter too high, and absorption near the edge was often only half the measured."}, "notes": ["The onsets share the error of HSE06's gap. In our tests on 19 crystals other than halides to which it gave over 6 eV, HSE06 missed the measured gap, mostly an edge of absorption, by 0.65 eV on average, and was usually too narrow.", "The remaining notes are on the crystal's structure and ground state.", "The gap in r²SCAN is typically 20 to 30% too narrow, by our tests."], "structure": {"cell": {"a": 4.872, "b": 7.019, "c": 8.162, "alpha": 93.37, "beta": 94.23, "gamma": 107.41}, "sites": [["Zn", "1a", 0, 0, 0], ["Zn", "1h", 0.5, 0.5, 0.5], ["S", "2i", 0.0259, 0.6528, 0.2732], ["S", "2i", 0.3626, 0.7445, 0.8147], ["O", "2i", 0.0977, 0.8241, 0.1778], ["O", "2i", 0.1425, 0.8444, 0.8191], ["O", "2i", 0.1228, 0.3228, 0.5833], ["O", "2i", 0.2654, 0.5736, 0.3048], ["O", "2i", 0.2092, 0.5135, 0.8567], ["O", "2i", 0.4131, 0.1934, 0.0498], ["O", "2i", 0.4609, 0.7342, 0.6521]], "relaxed_in": "r²SCAN", "starting_structure": "a guess, made by putting other elements into another crystal's structure, and relaxing or resizing it with learned potentials"}, "values": {"refractive_index_at_long_wavelengths": 1.59, "electronic_permittivity": 2.54, "refractive_index_at_589_nm": 1.61, "refractive_index_at_589_nm_by_polarisation": {"at 43° from b": 1.6, "at 36° from c": 1.61, "at 33° from a": 1.61}, "birefringence_at_long_wavelengths": 0.014, "birefringence_at_589_nm": 0.014, "abbe_number": 75, "onset_of_direct_absorption_at_1_per_μm_eV": 8.0, "onset_above_band_gap_eV": 0.99, "onset_of_direct_absorption_at_10_per_μm_eV": 8.35, "direct_absorption_at_589_nm_per_μm": 0, "efficiency_of_an_ideal_solar_cell_0.5_μm_thick_by_direct_absorption_percent": 0.0}, "ground_state": {"method": "r²SCAN", "program": "dft", "energy_above_hull_meV_per_atom": 0, "magnetic_order": "none"}, "notes_on_the_results": {"notes": ["Every transition is moved up by 1.36 eV, which makes the least direct gap 7.00 eV, as in HSE06. That is also its band gap.", "The transition across r²SCAN's least direct gap, at Γ, is forbidden or nearly so: its Kane energy 2|p|²/m is under 0.01 eV. The first transition at that point whose mean Kane energy is 1 eV or more lies 2.00 eV higher.", "Direct absorption that is under 1 per μm, but can still matter in a thick piece, begins at the least direct gap of 7.00 eV.", "Some polarisation reaches 1 per μm at 7.79 eV, and at 8.20 eV all of them do, a spread of 0.41 eV. The first polarisation lies at 30° from a and the last at 37° from b, 79° apart.", "Up to 14 eV, the mean ε₂, smoothed, has peaks of 2.8 at 10.2 eV and 3.5 at 11.6 eV."]}, "run_times": {"this_property": ["HSE06 single point with band energies (20 atoms, 24 k-points, bands at 4 k-points): 18 s on 16 vCPUs (AMD EPYC).", "r²SCAN single point with independent-particle optics, 2 runs (20 atoms, 72 k-points): 11 s (1 k-point for the optics, 41 empty bands) and 2.6 min (62 empty bands) on 16 vCPUs (AMD EPYC).", "Together these used 50 vCPU-minutes."]}}